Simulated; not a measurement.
{"series": "On fluorinated α-Al₂O₃(0001), with 10.2 F per nm², a reagent hands one acac to one Al atom, and leaves with one of the surface's halogen atoms", "what_changes": "the reagent", "about": "These values are gathered from the members' own records, and the series may have further members that aren't given here. A pair of members is compared in the methods that have both. The methods disagree on it if two put it in opposite orders, each by more than any stated margin, and it's otherwise too close to tell if one is within that margin. Signs are counted likewise. A percentage is null where the mean size is within the margin. Agreement between methods doesn't show that they're right.", "quantities": [{"quantity": "the largest rise on the whole way from the reactants to the products, any desorption included, in eV", "methods_and_checks": ["A model of a step in thermal atomic layer etching. Materials and reagents are varied systematically, so this pair needn't be a known or workable etch. A star marks what is bound to the surface. Each gas is the one written molecule, though some would condense or form dimers, as those of Al and Ga do strongly. Plane-wave PAW DFT on slabs in the DFT code, with no zero-point terms. A learned potential proposed the structures, r²SCAN+rVV10 converged them, and any other method is a single point on those. This sort missed our check against the temperatures at which chlorosilanes begin to exchange Cl for F on fluoride powders, which tests only an order. Over 14 cases, the path's highest point over the free reagent in r²SCAN+rVV10 put 16 of 22 like pairs (73%) in the measured order, where the mark was 75% and chance gives 50%. No other reagent or sort of surface was tested. Si(CH₃)₄, which doesn't react, lay above SiCl₄ on 5 of the 5 fluorides that have both values, where the mark was 5 of 6. No single step's measured barrier was found. RPBE has no dispersion term, so can put a state that dispersion binds, as it does a large adsorbed molecule, far too high. The methods' agreement is therefore also counted without it. A search with twice the effort and another seed led DFT to a highest saddle or a product over 0.1 eV lower in 8 of 28 repeated cases (by up to 1.19 eV), and to another sort of outcome in 3. On bare oxides alone, it found a lower one in 4 of 7. "], "members": [{"member": "Hacac", "note": "F* + Hacac → acac* + HF. acac is acetylacetonate. H goes to a terminal F of the same Al atom. It's on the prepared surface, which can rebuild to a lower form. Its own record lists a doubt.", "r²SCAN+rVV10": 0.75, "HSE06-D3(BJ)": 0.79, "rev-vdW-DF2": 0.73, "RPBE": 0.87, "ωB97M-V": 0.8}, {"member": "Sn(acac)₂", "note": "F* + Sn(acac)₂ → acac* + SnF(acac). acac is acetylacetonate. Sn goes to a terminal F of the same Al atom. A learned potential found a lower route with no saddle. Another pose relaxed to a reacted state, so there may be an easier way. Only a part of the step has a saddle, so this path may rise further. It's on the prepared surface, which can rebuild to a lower form. In r²SCAN+rVV10 it is the leaving molecule's desorption (with any later settling of the surface), after the exchange, from the most strongly bound state that a separate search found, into which no path was calculated. Along the path alone it's 1.06 eV. Its own record lists a doubt.", "r²SCAN+rVV10": 1.93, "HSE06-D3(BJ)": 1.9, "rev-vdW-DF2": 1.65, "RPBE": 0.64, "ωB97M-V": 1.93}], "agreement": {"margin": 0.03, "all methods but RPBE": {"on_each_member's_sign": {"agree": 2, "disagree": 0}, "on_each_pair's_order": {"agree": 1, "disagree": 0}}, "all methods": {"on_each_member's_sign": {"agree": 2, "disagree": 0}, "on_each_pair's_order": {"agree": 0, "disagree": 1}}, "HSE06-D3(BJ) against r²SCAN+rVV10": {"on_each_member's_sign": {"agree": 2, "disagree": 0}, "on_each_pair's_order": {"agree": 1, "disagree": 0}, "mean_difference": 0.005, "mean_absolute_difference_as_percent_of_the_mean_size": 2.6, "mean_absolute_difference_in_changes_between_members_as_percent_of_their_mean_size": 5.9}, "rev-vdW-DF2 against r²SCAN+rVV10": {"on_each_member's_sign": {"agree": 2, "disagree": 0}, "on_each_pair's_order": {"agree": 1, "disagree": 0}, "mean_difference": -0.15, "mean_absolute_difference_as_percent_of_the_mean_size": 11.2, "mean_absolute_difference_in_changes_between_members_as_percent_of_their_mean_size": 22.0}, "ωB97M-V against r²SCAN+rVV10": {"on_each_member's_sign": {"agree": 2, "disagree": 0}, "on_each_pair's_order": {"agree": 1, "disagree": 0}, "mean_difference": 0.025, "mean_absolute_difference_as_percent_of_the_mean_size": 1.9, "mean_absolute_difference_in_changes_between_members_as_percent_of_their_mean_size": 4.2}, "RPBE against r²SCAN+rVV10": {"on_each_member's_sign": {"agree": 2, "disagree": 0}, "on_each_pair's_order": {"agree": 0, "disagree": 1}, "mean_difference": -0.585, "mean_absolute_difference_as_percent_of_the_mean_size": 52.6, "mean_absolute_difference_in_changes_between_members_as_percent_of_their_mean_size": 119.5}}}, {"quantity": "the reaction energy, in eV", "methods_and_checks": ["A model of a step in thermal atomic layer etching. Materials and reagents are varied systematically, so this pair needn't be a known or workable etch. A star marks what is bound to the surface. Each gas is the one written molecule, though some would condense or form dimers, as those of Al and Ga do strongly. Plane-wave PAW DFT on slabs in the DFT code, with no zero-point terms. A learned potential proposed the structures, r²SCAN+rVV10 converged them, and any other method is a single point on those. This sort missed our check against the temperatures at which chlorosilanes begin to exchange Cl for F on fluoride powders, which tests only an order. Over 14 cases, the path's highest point over the free reagent in r²SCAN+rVV10 put 16 of 22 like pairs (73%) in the measured order, where the mark was 75% and chance gives 50%. No other reagent or sort of surface was tested. Si(CH₃)₄, which doesn't react, lay above SiCl₄ on 5 of the 5 fluorides that have both values, where the mark was 5 of 6. No single step's measured barrier was found. RPBE has no dispersion term, so can put a state that dispersion binds, as it does a large adsorbed molecule, far too high. The methods' agreement is therefore also counted without it. A search with twice the effort and another seed led DFT to a highest saddle or a product over 0.1 eV lower in 8 of 28 repeated cases (by up to 1.19 eV), and to another sort of outcome in 3. On bare oxides alone, it found a lower one in 4 of 7. "], "members": [{"member": "Hacac", "note": "F* + Hacac → acac* + HF. acac is acetylacetonate. It's on the prepared surface, which can rebuild to a lower form. Its own record lists a doubt.", "r²SCAN+rVV10": -1.23, "HSE06-D3(BJ)": -1.29, "rev-vdW-DF2": -1.05, "RPBE": -0.38, "ωB97M-V": -1.34}, {"member": "Sn(acac)₂", "note": "F* + Sn(acac)₂ → acac* + SnF(acac). acac is acetylacetonate. It's on the prepared surface, which can rebuild to a lower form. The surface after is in the lowest form that was found with the ligand on that atom, and not the path's own. Its own record lists a doubt.", "r²SCAN+rVV10": -1.47, "rev-vdW-DF2": -1.34, "RPBE": -0.99, "HSE06-D3(BJ)": -1.55, "ωB97M-V": -1.5}], "agreement": {"margin": 0.03, "all methods but RPBE": {"on_each_member's_sign": {"agree": 2, "disagree": 0}, "on_each_pair's_order": {"agree": 1, "disagree": 0}}, "all methods": {"on_each_member's_sign": {"agree": 2, "disagree": 0}, "on_each_pair's_order": {"agree": 1, "disagree": 0}}, "HSE06-D3(BJ) against r²SCAN+rVV10": {"on_each_member's_sign": {"agree": 2, "disagree": 0}, "on_each_pair's_order": {"agree": 1, "disagree": 0}, "mean_difference": -0.07, "mean_absolute_difference_as_percent_of_the_mean_size": 5.2, "mean_absolute_difference_in_changes_between_members_as_percent_of_their_mean_size": 8.3}, "rev-vdW-DF2 against r²SCAN+rVV10": {"on_each_member's_sign": {"agree": 2, "disagree": 0}, "on_each_pair's_order": {"agree": 1, "disagree": 0}, "mean_difference": 0.155, "mean_absolute_difference_as_percent_of_the_mean_size": 11.5, "mean_absolute_difference_in_changes_between_members_as_percent_of_their_mean_size": 20.8}, "ωB97M-V against r²SCAN+rVV10": {"on_each_member's_sign": {"agree": 2, "disagree": 0}, "on_each_pair's_order": {"agree": 1, "disagree": 0}, "mean_difference": -0.07, "mean_absolute_difference_as_percent_of_the_mean_size": 5.2, "mean_absolute_difference_in_changes_between_members_as_percent_of_their_mean_size": 33.3}, "RPBE against r²SCAN+rVV10": {"on_each_member's_sign": {"agree": 2, "disagree": 0}, "on_each_pair's_order": {"agree": 1, "disagree": 0}, "mean_difference": 0.665, "mean_absolute_difference_as_percent_of_the_mean_size": 49.3, "mean_absolute_difference_in_changes_between_members_as_percent_of_their_mean_size": 154.2}}}]}